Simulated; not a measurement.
{"formula": "C17H16N2O3", "space_group": "P-1", "property": "Bader charges", "method": {"name": "r²SCAN+rVV10, with Bader's analysis of the density", "program": "our DFT code", "known_error": "In our tests on over 100 crystals, our DFT code's and VASP's mean charges of an element differed by 0.01 e in the median, and by about 0.3 e at most, in perchlorates, where our DFT code's match a calculation with all the electrons."}, "notes": ["Sites are numbered by element in the order of the structure's list, and are given only where an element's atoms differ by 0.05 e or more.", "A Bader charge is not an oxidation state: in a salt it's usually smaller, and in an alloy it also counts how the atoms share the space.", "Our own script averages the atoms' charges, and gives any maximum of the density on a bond between two like atoms of a non-metal or metalloid to those atoms."], "caution": "The crystal's structure or ground state is in some doubt; see the notes after the results.", "structure": {"cell": {"a": 8.887, "b": 9.08, "c": 9.35, "alpha": 102.93, "beta": 101.54, "gamma": 108}, "sites": [["C", "2i", 0.0292, 0.3478, 0.321], ["C", "2i", 0.0244, 0.8226, 0.7343], ["C", "2i", 0.0458, 0.9367, 0.1946], ["C", "2i", 0.0834, 0.576, 0.6945], ["C", "2i", 0.129, 0.1707, 0.8121], ["C", "2i", 0.171, 0.87, 0.2571], ["C", "2i", 0.1934, 0.914, 0.8084], ["C", "2i", 0.1932, 0.3359, 0.9374], ["C", "2i", 0.2251, 0.8932, 0.4145], ["C", "2i", 0.2318, 0.7808, 0.1574], ["C", "2i", 0.2517, 0.6666, 0.7638], ["C", "2i", 0.2532, 0.0949, 0.8659], ["C", "2i", 0.3047, 0.8347, 0.8205], ["C", "2i", 0.3203, 0.3203, 0.0657], ["C", "2i", 0.3395, 0.8308, 0.4717], ["C", "2i", 0.3468, 0.7182, 0.2128], ["C", "2i", 0.3998, 0.745, 0.3699], ["H", "2i", 0.0397, 0.4446, 0.6485], ["H", "2i", 0.0471, 0.9346, 0.0767], ["H", "2i", 0.0936, 0.3603, 0.9778], ["H", "2i", 0.1591, 0.4181, 0.3807], ["H", "2i", 0.129, 0.1834, 0.6985], ["H", "2i", 0.1778, 0.9618, 0.4926], ["H", "2i", 0.2066, 0.1745, 0.32], ["H", "2i", 0.1911, 0.763, 0.0355], ["H", "2i", 0.3073, 0.3602, 0.1799], ["H", "2i", 0.2501, 0.435, 0.8947], ["H", "2i", 0.3403, 0.6073, 0.7677], ["H", "2i", 0.3654, 0.1474, 0.8328], ["H", "2i", 0.3837, 0.8489, 0.593], ["H", "2i", 0.3956, 0.6504, 0.1364], ["H", "2i", 0.4358, 0.9063, 0.8731], ["H", "2i", 0.4469, 0.3896, 0.0679], ["O", "2i", 0.2944, 0.1516, 0.0304], ["O", "2i", 0.3978, 0.3599, 0.6538], ["O", "2i", 0.4475, 0.3107, 0.4338], ["N", "2i", 0.086, 0.1011, 0.2906], ["N", "2i", 0.4739, 0.3132, 0.569]], "relaxed_in": "r²SCAN+rVV10", "starting_structure": "a measured one from the Crystallography Open Database"}, "values": {"mean_charges_e": {"C": 0.1, "H": 0.08, "O": -0.69, "N": -0.45}, "charges_of_unlike_sites_e": {"C1": -0.04, "C2": 0.42, "C3": 0.41, "C4": -0.04, "C5": 0.02, "C6": -0.02, "C7": -0.02, "C8": -0.01, "C9": -0.02, "C10": -0.01, "C11": -0.04, "C12": 0.48, "C13": -0.07, "C14": 0.49, "C15": 0.01, "C16": -0.01, "C17": 0.22, "H1": 0.05, "H2": 0.04, "H3": 0.02, "H4": 0.05, "H5": 0.03, "H6": 0.07, "H7": 0.44, "H8": 0.09, "H9": 0.04, "H10": 0.03, "H11": 0.06, "H12": 0.02, "H13": 0.13, "H14": 0.09, "H15": 0.06, "H16": 0.0, "O1": -1.08, "O2": -0.49, "O3": -0.51, "N1": -1.24, "N2": 0.34}, "mean_basin_volumes_Å3": {"C": 9.7, "H": 6.2, "O": 15.7, "N": 10.6}}, "ground_state": {"method": "r²SCAN+rVV10", "program": "our DFT code", "energy_above_hull_meV_per_atom": 272, "magnetic_order": "none"}, "notes_on_the_results": {"notes": ["The remaining notes are on the crystal's structure and ground state.", "Its volume ends 8% smaller than in the measured structure from which it began. The calculation leaves out thermal and zero-point expansion.", "In our tests on crystals of molecules, so narrow a gap in r²SCAN+rVV10 was typically 25 to 40% narrower than HSE06's, which may itself be too narrow."]}, "run_times": {"this_property": ["Our DFT code, r²SCAN+rVV10 single point with Bader charges (76 atoms, 64 k-points): 42 s on 16 vCPUs (AMD EPYC)."]}}